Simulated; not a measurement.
{"formula": "Co2Ni3Pt3", "space_group": "Immm", "property": "magnetocrystalline anisotropy and orbital moments", "method": {"name": "r²SCAN with spin–orbit coupling, in the projected form, by second variation, summed by tetrahedra", "program": "dft", "known_error": "On 20 ferromagnetic metals in our tests, given their measured structures and orders, it had the measured easy direction for 16 and the anisotropy constant within a factor of two for 10, but another order can reverse its sign. r²SCAN has no unique form for spins that can tilt. On 60 random magnets with small cells, in the DFT code but with smearing, older PAW data and coarser k-meshes, the spin–orbit part in its multicollinear form, which we trust less, differed from the projected form's by a median of 21%, and had the other sign for 6. In the projected form, second variation came within 10% of self-consistent runs for 56 of the 58 of those that had both."}, "notes": ["The anisotropy field is 2K/M, the magnetic hardness is √(K/μ₀M²), and the bound on the energy product is for a coercivity as large as that field.", "With so heavy an element, second variation can be a third off a self-consistent result.", "The anisotropy is for 0 K, and includes the dipolar energy. We haven't tested the orbital moments against measurements.", "An element's sites are numbered as they come in the structure.", "The remaining notes are on the crystal's structure and ground state.", "r²SCAN puts the magnetic metals Cr, Fe and Co too low in energy beside many of their compounds, so one that has been made can seem unstable, most of all where that element is among its competing phases.", "r²SCAN can give a metal moments that are too large, or that the real one lacks, and can choose the wrong order."], "values": {"anisotropy_constant_MJ_per_m3": 3.47, "anisotropy_energy_meV_per_magnetic_atom": 0.43, "easy_axis": "a", "direction_is_clear_of_the_k_point_error": true, "anisotropy_field_T": 10, "magnetic_hardness_parameter": 2.41, "bound_on_the_energy_product_kJ_per_m3": 149, "spin_magnetisation_T": 0.87, "orbital_moments_μB": {"spins along a": {"Co": 0.073, "Ni1": 0.045, "Ni2": 0.031, "Pt1": 0.075, "Pt2": 0.089}, "spins along b": {"Co": 0.074, "Ni1": 0.009, "Ni2": 0.021, "Pt1": 0.103, "Pt2": 0.106}}}, "structure": {"cell": {"a": 3.585, "b": 3.735, "c": 14.999}, "sites": [["Co", "4i", 0, 0, 0.2503], ["Ni", "2a", 0, 0, 0], ["Ni", "4j", 0.5, 0, 0.3694], ["Pt", "2c", 0.5, 0.5, 0], ["Pt", "4j", 0.5, 0, 0.1299]], "relaxed_in": "r²SCAN", "starting_structure": "a calculated one from the Alexandria database"}, "ground_state": {"method": "r²SCAN", "program": "dft", "energy_above_hull_meV_per_atom": 11, "magnetic_order": "ferromagnetic"}, "notes_on_the_results": {"notes": ["Spin–orbit coupling is added to the collinear state by second variation. In r²SCAN the spin moments within atomic spheres are Co 2.12, Ni1 0.85, Ni2 0.89, Pt1 0.33, Pt2 0.39 μB. The magnetic atoms are taken to be those of Co, Ni1 and Ni2.", "The easiest direction is a. Spins along b cost 0.43 meV per magnetic atom more, and along c, the hardest, 0.44. The barrier between the first two is K = 3.47 MJ/m³, to within about 0.16 from the k-points and how they are summed.", "In meV per magnetic atom, the energy along b less that along a is made of +0.40 from spin–orbit coupling in second variation with smearing, +0.03 from removing the smearing and +0.00 from the dipolar fields between the atoms (without a sample's shape). Half the change in each element's spin–orbit energy is Co +0.00, Ni +0.11, Pt +0.28. That splits what two elements cause together equally between them, and would add up to the first part if second order were exact.", "Orbital moments are means over a site's atoms, projected on orthogonalised (Löwdin) atomic orbitals, in second variation, and positive where parallel to the atom's spin.", "The dipolar part is summed over the spin density of the run without spin–orbit coupling. It leaves out each atom's field on itself, taking an atom to be all the points that lie nearest to it.", "In its projected form, r²SCAN sees the spin density only along the direction that is being tested, so a tilt of the spins away from that direction has no exchange field.", "The finest k-mesh has 12,960 points. The directions' energies are summed on it by tetrahedra, which have no smearing but converge more slowly with the k-mesh. The density, the spin and orbital moments and the elements' shares have a Gaussian smearing of 0.1 eV. The PAW data and the cutoff, of 627 eV, are the defaults of the DFT code."]}, "run_times": {"this_property": ["r²SCAN single point (8 atoms, 480 k-points, spin-polarised): 27 s on 4 vCPUs (Intel Xeon).", "NumPy and SciPy, dipolar sum over the spin density: 2 s on 4 vCPUs (Intel Xeon).", "r²SCAN single point with force-theorem magnetic anisotropy, continued from the converged state, 2 runs (8 atoms, 480 k-points, spin-polarised): 3.6 min (3,840-point k-mesh for the non-self-consistent bands) and 8.6 min (12,960-point k-mesh for the non-self-consistent bands) on 4 vCPUs (Intel Xeon).", "Together these used 51 vCPU-minutes."]}}